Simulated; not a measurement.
{"formula": "NaPuBr6", "space_group": "R-3", "property": "relaxed structure and formation energy", "method": {"name": "r²SCAN+U (U = 1 eV on Pu)", "program": "dft", "known_error": "On 18 oxides and halides of Np and Pu in our tests, each left out of the fit of its elements' energies, it missed measured formation enthalpies by 0.04 eV per atom on average, but, partly against estimated enthalpies, it put some halides 0.05 to 0.27 too low."}, "notes": ["A learned potential took the relaxation's first steps, and DFT finished it. No distortion of lower symmetry was looked for, except any that an order of spins or orbitals brings, so the crystal may be unstable against one.", "The values with spin–orbit coupling rest on a further run, with no atom moved and the spins started along c. All the others leave it out.", "The hull is built from a list of measured and predicted phases of these elements, in the same method. Most of those were relaxed by a learned potential and then loosely by DFT, which in a few left the potential's cell as it was.", "The energies of the metals with a U, and of O₂, F₂ and Cl₂, each have a shift that is fitted to measured formation enthalpies.", "The density takes Pu's mass number as 244.", "The formation energy is relative to bcc Na, Pu's fitted energy and solid Br₂.", "Our list of phases has no other structure of this formula, so none was compared.", "The moments on plutonium are the spins alone, without the orbital moment, which opposes the spin and is usually as large or larger. The real moments on plutonium, and their order, may be quite different, or they may vanish.", "Plutonium has no stable isotope, so this crystal is radioactive.", "Its gap is called direct or indirect in the zone of the magnetic cell, which is twice as large as the crystal's primitive cell and folds its bands.", "The formation energy isn't corrected for spin–orbit coupling.", "In our tests on NpO₂ and PuO₂, the gap in r²SCAN+U was 0.9 to 1.4 eV too narrow (against the measured gaps in McCleskey et al., J. Appl. Phys. 113, 013515, 2013).", "r²SCAN+U can choose the wrong magnetic order, or give one to a crystal that really has none."], "caution": "Some of these results are doubtful; see the notes after them.", "values": {"formation_energy_eV_per_atom": -1.346, "energy_above_hull_meV_per_atom": 103, "band_gap_eV": 0.78, "gap_is_direct": false, "least_direct_gap_eV": 0.81, "density_g_per_cm3": 4.57, "volume_Å3_per_atom": 33.9, "magnetic_order": "antiferromagnetic", "kind_of_order_is_decided_in_this_method": true, "net_moment_μB_per_formula_unit": 0.0, "band_gap_with_spin_orbit_eV": 0.82, "dimensions_of_bonding": 3, "is_polar": false, "nearest_neighbours_Å": {"Pu–Br": 2.7, "Na–Br": 3.0}, "neighbours": {"Na": "6 Br at 3.00 Å [NaBr₆ octahedron]", "Pu": "6 Br at 2.70 Å [PuBr₆ octahedron]", "Br": "1 Pu at 2.70 Å and 1 Na at 3.00 Å"}, "lowest_mixture_of_other_formulas": [{"formula": "Na2PuBr6", "space_group": "Pnnm", "share_of_atoms": 0.562, "formation_energy_eV_per_atom": -1.694, "structure_is_from": "Alexandria"}, {"formula": "PuBr3", "space_group": "C2/m", "share_of_atoms": 0.25, "formation_energy_eV_per_atom": -1.983, "structure_is_from": "the Materials Project"}, {"formula": "Br2", "share_of_atoms": 0.188}], "energy_above_that_mixture_meV_per_atom": 103}, "structure": {"cell": {"a": 6.97, "c": 19.338}, "sites": [["Na", "3a", 0, 0, 0], ["Pu", "3b", 0, 0, 0.5], ["Br", "18f", 0.0197, 0.3254, 0.4196]], "relaxed_in": "r²SCAN+U (U = 1 eV on Pu)", "before_relaxation": {"source": "a calculated one from the Alexandria database", "space_group": "R-3", "cell": {"a": 7.168, "c": 19.46}, "sites": [["Na", "3a", 0, 0, 0], ["Pu", "3b", 0, 0, 0.5], ["Br", "18f", 0.013, 0.3143, 0.4199]]}}, "notes_on_the_results": {"notes": ["Through its 6 Br, Na shares corners with 6 Pu. Through its 6 Br, Pu shares corners with 6 Na.", "Occupations of the f shells' natural orbitals, out of 1 for each spin, with U = 1 eV on Pu: Pu, majority 0.99 × 3, 0.50, 0.47, 0.46, 0.00 and minority 0.14 × 2, 0.13, 0.04 × 3, 0.00. These 5f orbitals are found without spin–orbit coupling, which would mix them, so the real states are combinations of them.", "The electrons with a U may settle in several states, and this is the lowest that a search found in this cell."]}, "run_times": {"relaxation_and_ground_state": ["The learned potential PET-OMat, first guess at the structure, which DFT may not use (8 atoms): 8 s on 4 vCPUs (AMD EPYC).", "r²SCAN+U single point, 9 runs (spin-polarised): from 26 s (8 atoms, 108 k-points, light settings) to 82 s (8 atoms, 50 k-points) on 4 vCPUs (Intel Xeon), summing to 6.4 min.", "r²SCAN+U single point, 5 runs (spin-polarised): from 14 s (16 atoms, 49 k-points, light settings) to 42 s (16 atoms, 64 k-points, light settings) on 16 vCPUs, summing to 2.5 min.", "r²SCAN+U search for the lowest filling of the orbitals, 2 runs (spin-polarised, light settings): 46 s (16 atoms, 8 k-points) and 2.2 min (8 atoms, 2×2×2 k-mesh) on 4 vCPUs (Intel Xeon).", "r²SCAN+U relaxation (8 atoms, 4×4×4 k-mesh, spin-polarised, 7 steps): 75 s on 16 vCPUs (Intel Xeon).", "r²SCAN+U single point with band energies, 4 runs (16 atoms, spin-polarised): from 31 s (24 k-points, bands at 15 k-points) to 2.0 min (100 k-points, bands at 156 k-points) on 16 vCPUs (Intel Xeon), summing to 4.7 min.", "r²SCAN+U+SOC single point with band energies (16 atoms, 24 k-points, bands at 15 k-points): 5.6 min on 16 vCPUs (Intel Xeon).", "Together these used 4.4 vCPU-hours."]}}